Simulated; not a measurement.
{"formula": "PdSe", "space_group": "P4_2/mbc", "property": "the gap and the moments in a hybrid functional", "method": {"name": "a hybrid functional, starting from the crystal as relaxed in r²SCAN", "program": "dft", "settings": {"hybrid": "B3LYP"}, "run_in": "B3LYP", "as_run": ["The DFT code calculated the crystal as relaxed in r²SCAN, with no atom moved, in B3LYP, which has 20% exact exchange at every range, with parameters fitted to molecules."], "in_general": "Bands and any moments are made self-consistent in the hybrid from the ground state's magnetic order, with atoms held and without spin–orbit coupling. The less a crystal screens, the more exact exchange it needs. In our tests against 125 nonmagnetic solids' measured gaps, HSE06 was mostly nearer where PBE0 gave under 5 eV, which averaged 0.5 too wide. PBE0 was nearer above. Beyond 6.5 eV both fell short. The DFT code gives the levels and the moments, and our own scripts find the band edges among them."}, "notes": ["The DFT code calculated the crystal as relaxed in r²SCAN, with no atom moved, in B3LYP, which has 20% exact exchange at every range, with parameters fitted to molecules."], "values": {"band_gap_by_B3LYP_in_eV": 1.21}, "structure": {"cell": {"a": 11.688, "c": 7.057}, "sites": [["Pd", "8g", 0.1128, 0.6128, 0.25], ["Pd", "8h", 0.0448, 0.1303, 0], ["Pd", "8h", 0.2314, 0.3578, 0], ["Se", "8g", 0.4036, 0.9036, 0.25], ["Se", "16i", 0.1103, 0.823, 0.2245]], "relaxed_in": "r²SCAN", "starting_structure": "a measured one from the Crystallography Open Database"}, "notes_on_the_results": {"notes": ["Band gap (B3LYP): 1.21 eV, indirect, from Γ to a point near k = (0.47, 0, 0.5). The least direct gap is 1.28 eV, at a point near k = (0.42, 0, 0.5). r²SCAN's own gap is 0.35 eV, and its least direct gap is 0.50 eV. Here k is in the reciprocal axes of the conventional cell."]}, "run_times": {"this_calculation": ["B3LYP single point (48 atoms, 4 k-points): 45 s on 32 vCPUs (Intel Xeon).", "B3LYP single point with band energies (48 atoms, 4 k-points, bands at 9 k-points): 81 s on 32 vCPUs (AMD EPYC).", "Together these used 67 vCPU-minutes."]}}